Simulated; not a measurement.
{"formula": "Ba2Y3S6", "space_group": "C2/m", "property": "electric field gradients and quadrupole couplings", "method": {"name": "r²SCAN+rVV10", "program": "dft", "known_error": "In our tests on 74 crystals, 83 quadrupole couplings of various elements lay typically 10% from the measured ones, and within 25% four times in five, though small ones can be far off."}, "notes": ["The gradients are for atoms at rest. Vzz is the tensor's principal value of largest size. A coupling is the size of eQVzz/h, for the isotope's tabulated quadrupole moment Q (Stone, IAEA, INDC(NDS)-0833, 2021). A site's number counts its element's sites in the structure's order."], "caution": "Some of these results are doubtful; see the notes after them.", "values": {"sites": {"Ba": {"Vzz_1e21_V_per_m2": -9.94, "asymmetry": 0.01, "isotope": "137Ba", "quadrupole_coupling_size_MHz": 56.7, "highest_NQR_line_MHz": 28.3}, "Y1": {"Vzz_1e21_V_per_m2": -1.43, "asymmetry": 0.95}, "Y2": {"Vzz_1e21_V_per_m2": 1.29, "asymmetry": 0.42}, "S1": {"Vzz_1e21_V_per_m2": 0.2, "asymmetry": 0.5, "Vzz_axis": "at 49° to its shortest bond (to Y)", "isotope": "33S", "quadrupole_coupling_size_MHz": 0.337, "highest_NQR_line_MHz": 0.175}, "S2": {"Vzz_1e21_V_per_m2": -0.27, "asymmetry": 0.83, "Vzz_axis": "at 67° to its shortest bond (to Y)", "isotope": "33S", "quadrupole_coupling_size_MHz": 0.448, "highest_NQR_line_MHz": 0.248}}}, "structure": {"cell": {"a": 6.944, "b": 12.008, "c": 7.588, "beta": 107.63}, "sites": [["Ba", "4g", 0, 0.1674, 0], ["Y", "2c", 0, 0, 0.5], ["Y", "4h", 0, 0.3352, 0.5], ["S", "4i", 0.2624, 0, 0.2889], ["S", "8j", 0.2354, 0.1671, 0.7087]], "relaxed_in": "r²SCAN+rVV10", "starting_structure": "a calculated one from the Alexandria database"}, "ground_state": {"method": "r²SCAN+rVV10", "program": "dft", "energy_above_hull_meV_per_atom": 39, "magnetic_order": "none"}, "notes_on_the_results": {"notes": ["By Löwdin's projections, S1's p orbital along the axis of Vzz holds 1.59 electrons, and the two across it 1.61 each on average; S2's p orbital along the axis of Vzz holds 1.61 electrons, and the two across it 1.60 each on average. These counts move charge from anions to cations, so they compare only between sites with like neighbours, and to about 0.03 electron. In our tests an imbalance of under 0.2 electron followed the gradient poorly.", "At Ba, Y1 and Y2, a coarser mesh of k-points may change the gradient by up to a quarter, or by 0.04 × 10²¹ V/m² where it is small.", "Where the asymmetry is near 1, Vzz's sign and axis say little."]}, "run_times": {"this_property": ["r²SCAN+rVV10 single point with electric field gradients, 2 runs (11 atoms): 13 s (294 k-points) and 24 s (648 k-points) on 16 vCPUs (AMD EPYC).", "r²SCAN+rVV10 single point (11 atoms, 294 k-points): 16 s on 16 vCPUs (AMD EPYC).", "Together these used 14 vCPU-minutes."]}}